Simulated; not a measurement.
{"formula": "SnSe", "space_group": "Pnma", "property": "a structure, formation energy and energy above competing phases from up to four learned potentials", "method": {"name": "a look by learned potentials, starting from the crystal as relaxed in r²SCAN+rVV10", "program": "UPET 0.3.1; MACE 0.3.16; ASE 3.30", "run_in": "the learned potential PET-MAD", "as_run": ["Learned potentials relaxed the crystal again, with its symmetry kept, so the structure and all values here come from their relaxations and not from DFT's. They give no moments and no gap. This is PET-MAD's structure."], "in_general": "Up to four learned potentials, and not DFT, relax the crystal, its elements and its likeliest competing phases: PET-MAD 1.6 and PET-OMATPES, which learned r²SCAN, and PET-OMat and MACE-MPA-0, which learned PBE. The first that suits it gives the values. None has dispersion or tells magnetic orders apart. For nine in ten dense, nonmagnetic crystals, volume was within 1% of r²SCAN's, and energy above competing phases within 25 meV per atom. ASE relaxes each structure, and our own scripts compare their energies. A gas is taken as a solid, with a fixed correction to r²SCAN's gas in the potentials that learned that functional.", "caveats": ["This crystal's bonds form no network in three dimensions. If its parts are held together only weakly, the volume can be far off, since the energy then changes little with the gaps between them and no potential has dispersion."]}, "notes": ["potential | learned from | space group | volume (Å³ per atom) | formation energy (eV per atom) | height above the lowest mixture (meV per atom) | height above the formula's lowest other listed structure (meV per atom)", "This crystal's bonds form no network in three dimensions. If its parts are held together only weakly, the volume can be far off, since the energy then changes little with the gaps between them and no potential has dispersion.", "Fixed settings of the potentials' relaxations of a crystal and its competing phases, unless a run says otherwise: BFGS moves the atoms and the cell together, in steps of up to 0.15 Å, until the forces are under 0.003 eV/Å or ten energies in a row lie within 0.04 meV per atom. It stops after 300 steps, or fewer in a cell of over 20 atoms, and has then settled only if its energy moved by under 2 meV per atom in the last fifth of those steps."], "structure": {"cell": {"a": 11.528, "b": 4.121, "c": 4.576}, "sites": [["Sn", "4c", 0.1179, 0.25, 0.1161], ["Se", "4c", 0.3536, 0.25, 0.0145]], "relaxed_in": "r²SCAN+rVV10", "starting_structure": "a calculated one from the Materials Project"}, "values": {"volume_in_a_learned_potential_at_its_own_relaxed_structure_in_Å³_per_atom": 28.08, "formation_energy_in_a_learned_potential_at_its_own_relaxed_structures_in_eV_per_atom": -0.455, "energy_above_competing_phases_in_a_learned_potential_at_its_own_relaxed_structures_in_meV_per_atom": -82}, "notes_on_the_results": {"notes": ["Learned potentials relaxed the crystal again, with its symmetry kept, so the structure and all values here come from their relaxations and not from DFT's. They give no moments and no gap. This is PET-MAD's structure.", "Relaxed SnSe: space group Pnma, 8 atoms in the primitive cell, 28.08 Å³ per atom, 5.84 g/cm³", "{\"group\": \"Pnma\", \"cell\": {\"a\": 11.74, \"b\": 4.107, \"c\": 4.659}, \"sites\": [[\"Sn\", \"4c\", 0.1203, 0.25, 0.1233], [\"Se\", \"4c\", 0.3529, 0.25, 0.0169]]}", "Neighbours: Sn has 3 Se (2 at 2.77 and 1 at 2.78 Å) [SnSe₃ trigonal pyramid]. Se has 3 Sn (2 at 2.77 and 1 at 2.78 Å). The shortest Sn–Sn distance is 3.68 Å.", "The strongest bonds, judged by their lengths, form layers, and the shortest contact between those is Sn–Se at 3.56 Å.", "PET-MAD | r²SCAN | Pnma | 28.08 | −0.455 | −82 | −26", "PET-OMATPES | r²SCAN | Pnma | 28.25 | −0.446 | −81 | −22", "PET-OMat | PBE | Pnma | 28.33 | −0.441 | −66 | −9", "MACE-MPA-0 | PBE | Pnma | 28.75 | −0.446 | −67 | −12", "Each potential's energies are on its own scale. It relaxed the elements too, and the listed phases that were likeliest to compete: 4 compounds of other formulas and one other structure of this formula. In PET-MAD the energy above these competing phases is −82 meV per atom, which is the height above the mixture.", "In each potential, the lowest mixture is 92% Sn₅Se₆ (from Alexandria, space group C2/m) and 8% elemental Sn (space group Fd-3m), by atoms. In each potential, the formula's lowest other listed structure is SnSe (from the Materials Project, space group Cmcm).", "Relaxing the crystal took 22 steps in PET-MAD, 15 steps in PET-OMATPES (from PET-MAD's result), 25 steps in PET-OMat and 25 steps in MACE-MPA-0."]}, "run_times": {"this_calculation": ["The learned potentials MACE-MPA-0, PET-MAD, PET-OMat and PET-OMATPES, relaxation in each, 10 runs: from 18 s (2 atoms) to 41 s (12 atoms) on 4 vCPUs, summing to 5.1 min."]}}